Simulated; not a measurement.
{"title": "Infrared bands before and after a step. Inhibitor's displacement, on hydroxylated α-Al₂O₃(0001), with 15.3 bridging OH per nm²: first SiMe₃(NMe₂) binds at O–H and loses NMe₂ as HNMe₂; and in this step TiCl₄ displaces the grafted silyl group, which leaves with Cl", "sort": "inhibitor's displacement", "process": "Steps of this sort occur in area-selective deposition. These molecules and this surface are one of many combinations that were calculated for comparison, and need not be a working process.", "equation": "O–SiMe₃* + TiCl₄ → O–TiCl₃* + SiMe₃Cl", "notation": "A star marks what is bound to the surface. The atoms before a grafted atom count the surface's hydrogens that its ligands have taken, and it may be bonded to more. Me is methyl and NMe₂ is dimethylamido.", "surface": "hydroxylated α-Al₂O₃(0001), with 15.3 bridging OH per nm², carrying the product of O–H* + SiMe₃(NMe₂) → O–SiMe₃* + HNMe₂. Its Si atom is bonded to one O of the face's own", "molecules": ["SiMe₃(NMe₂), (dimethylamino)trimethylsilane (DMATMS)", "TiCl₄, titanium tetrachloride"], "method": {"structures": "The slab was cut from the bulk crystal, with 4 Al–O₃–Al layers, of which the lowest is held. Each outer Al was replaced by three H. Its back is bare and relaxed. The cell has r²SCAN+rVV10's own lattice constants. A learned potential (or in a few steps a rule) proposed the step's product, and r²SCAN+rVV10 in our DFT code relaxed it and the surface before the step. Lower forms may exist. The periodic cell is 12.58 by 12.58 Å at 120°, with about 10 Å of vacuum along z. For this record each method relaxed all but the 35 held atoms again, in that same cell, by our quasi-Newton optimiser on VASP's forces, to 0.015 eV/Å unless a doubt says otherwise.", "dft": "Plane-wave PAW DFT in VASP 6.6.1, with a cutoff of 520 eV, the Γ point alone, Gaussian smearing of 0.01 eV, a dipole correction, and no spin unless a note says so. A value is r²SCAN+rVV10's unless it names another method.", "vibrations": "Each method's force constants are from central differences of its forces, at ±0.03 Å, or ±0.015 Å for an H on C, N, O, F or another H. Only the atoms whose positions are listed move: the added and the reacting groups, some other groups whose bond to H the step stretches, shortens or turns, and some of the atoms that hold them. The others are held in place, and atoms that a translation of the slab relates share their constants.", "bands": "A band gathers nearby modes with one assignment, and gives their summed intensity and their mean wavenumber, weighted by the intensities of r²SCAN+rVV10's modes. Another method's modes, and those with every moving H replaced by D, are matched by overlap, and left out where that is poor. Modes under 300 cm⁻¹ aren't given, nor the slab's own, nor most that are dark because like groups move out of phase. A band's coupling is the kinetic energy that the held neighbours would have as free masses, as a share of its own. It's stated from 4%, where the band is less sure, and the band is left out from 8%, or from 30% for a ligand's own motion. Some that are given still lie among the slab's own phonons, and would mix with them.", "assignments": "Our code makes the assignments, by each bond's share of the potential energy and the bends' kinetic energies. Shares are rough for bends, and for bonds in a ring or a bridge, so a name with a share under half is unsure too. “On” lists a group's bonded neighbours, and a dash says nothing of a bond's order. Symmetric and antisymmetric compare a bridge's bonds to like atoms, and otherwise the like bonds of the atom that is named first. A skeletal bend changes the directions of the named atom's bonds to heavy atoms. Its share is scaled down above 1100 cm⁻¹, where such motion is mostly recoil. A group is called hydrogen-bonded if its H points towards a C, N, O or F within 2.2 Å, and weakly so within 2.6 Å. Those limits are 2.3 and 2.9 Å for a heavier chalcogen or halogen, and 1.8 and 2.05 Å for a hydride. A force constant is the Cartesian one between the bond's two atoms, along the bond, and not a valence one.", "intensities": "An intensity is the usual double-harmonic one, per mole of cells, for only the named directions of the field. The normal one is from the slope of the whole cell's dipole, so it includes the slab's screening, and is that for a field in the vacuum. That slope is found from the forces in fields of ±0.1 V/Å in PBEsol, and otherwise from the displacements. The in-plane one sums both directions, from PBEsol's Born charges by perturbation theory, with no dipole correction. These are rough on so few k-points, and what their sum misses zero by is taken off the slab's own heavy atoms. ", "anharmonicity": "“With anharmonicity” is an estimate for stretches of H, which takes each bond as a Morse oscillator whose exponent is from DFT's forces at ±0.06 Å, with one exponent for all of a carbon's H. It's rough for hydrogen-bonded groups."}, "known_errors": ["Against 27 measured bands of groups on oxides and nitrides, mostly as powders or films, r²SCAN+rVV10's wavenumbers (with anharmonicity for stretches of H, and otherwise harmonic) are a median 1.5% off, or 27 cm⁻¹, with 11 too high. 25 are within 6%, and the worst is 9% off. Of 24 differences of 20 cm⁻¹ or more between like bands, 19 have the right sign, and their median error is 60%. 2 more measured bands couldn't be matched with a calculated one. 1 hadn't finished, and couldn't turn the verdict. That missed our marks, which were a median of 2.5%, nine in ten within 6%, four signs in five, and differences to 50%.", "Intensities weren't checked on surfaces. In 21 measured bands of 8 small gases, r²SCAN+rVV10's are a median 18% off, and lie between 0.7 and 1.6 times the measured ones, which are themselves unsure by 10 to 20%.", "On 10 structures, letting one more shell of atoms move moved the bands above 1200 cm⁻¹ by a median of under 0.1% (at most 0.9%), and moved or split the lower ones by a median 0.7% (at most 7.4%). The former's intensities of over 10 km/mol changed by a median of under 1% (at most 87%).", "The former's intensities of over 10 km/mol changed by a median 3% (at most 25%).", "Wavenumbers are unscaled, and are for this one structure at rest, with its periodic images moving in phase. Overtones, Fermi resonances, line widths, temperature, other conformers and sites, and coupling to groups that are held are all left out."], "before_the_step": {"moving_atoms": "Al₂SiC₃H₁₅O₇", "modes_given": "43 of 84", "bands": [{"assignment": "O–H stretch of weakly hydrogen-bonded OH on two Al", "at": "O124", "modes": 1, "harmonic_per_cm": {"r²SCAN+rVV10": 3890, "rev-vdW-DF2": 3753, "PBEsol": 3744}, "with_anharmonicity_per_cm": 3699, "harmonic_with_D_per_cm": 2831, "bond_Å": {"r²SCAN+rVV10": 0.955, "rev-vdW-DF2": 0.966, "PBEsol": 0.967}, "force_constant_eV_per_Å2": 51.3, "hydrogen_bond": "2.22 Å from H to C"}, {"assignment": "O–H stretch of hydrogen-bonded OH on two Al", "at": "O121", "modes": 1, "harmonic_per_cm": {"r²SCAN+rVV10": 3861, "rev-vdW-DF2": 3725, "PBEsol": 3674}, "with_anharmonicity_per_cm": 3665, "harmonic_with_D_per_cm": 2809, "bond_Å": {"r²SCAN+rVV10": 0.956, "rev-vdW-DF2": 0.967, "PBEsol": 0.971}, "force_constant_eV_per_Å2": 50.2, "hydrogen_bond": "2.00 Å from H to C"}, {"assignment": "O–H stretch of weakly hydrogen-bonded OH on two Al", "at": "O122", "modes": 1, "harmonic_per_cm": {"r²SCAN+rVV10": 3853, "rev-vdW-DF2": 3719, "PBEsol": 3716}, "with_anharmonicity_per_cm": 3662, "harmonic_with_D_per_cm": 2803, "bond_Å": {"r²SCAN+rVV10": 0.957, "rev-vdW-DF2": 0.968, "PBEsol": 0.969}, "force_constant_eV_per_Å2": 50.4, "hydrogen_bond": "2.28 Å from H to C"}, {"assignment": "O–H stretch of OH on two Al", "at": "O113", "modes": 1, "harmonic_per_cm": {"r²SCAN+rVV10": 3800, "rev-vdW-DF2": 3666, "PBEsol": 3671}, "with_anharmonicity_per_cm": 3612, "harmonic_with_D_per_cm": 2765, "bond_Å": {"r²SCAN+rVV10": 0.961, "rev-vdW-DF2": 0.972, "PBEsol": 0.973}, "force_constant_eV_per_Å2": 49.0}, {"assignment": "O–H stretch of hydrogen-bonded OH on two Al", "at": "O128 O132", "modes": 2, "harmonic_per_cm": {"r²SCAN+rVV10": 3589, "rev-vdW-DF2": 3434, "PBEsol": 3410}, "range_per_cm": [3588, 3596], "with_anharmonicity_per_cm": 3381, "harmonic_with_D_per_cm": 2612, "normal_intensity_km_per_mol": {"r²SCAN+rVV10": 2.0, "rev-vdW-DF2": 2.0, "PBEsol": 2.5}, "bond_Å": {"r²SCAN+rVV10": 0.973, "rev-vdW-DF2": 0.985, "PBEsol": 0.988}, "force_constant_eV_per_Å2": 43.9, "hydrogen_bond": "2.08 Å from H to O"}, {"assignment": "antisymmetric C–H stretch of CH₃ on Si", "at": "C155 C159 C163", "modes": 6, "harmonic_per_cm": {"r²SCAN+rVV10": 3082, "rev-vdW-DF2": 2997, "PBEsol": 3024}, "range_per_cm": [3071, 3098], "with_anharmonicity_per_cm": 2953, "harmonic_with_D_per_cm": 2279, "normal_intensity_km_per_mol": {"r²SCAN+rVV10": 32, "rev-vdW-DF2": 30, "PBEsol": 20}, "in_plane_intensity_km_per_mol": {"PBEsol": 55}, "bond_Å": {"r²SCAN+rVV10": 1.095, "rev-vdW-DF2": 1.104, "PBEsol": 1.105}, "force_constant_eV_per_Å2": 29.8}, {"assignment": "symmetric C–H stretch of CH₃ on Si", "at": "C155 C159 C163", "modes": 3, "harmonic_per_cm": {"r²SCAN+rVV10": 2998, "rev-vdW-DF2": 2922, "PBEsol": 2936}, "range_per_cm": [2993, 3003], "with_anharmonicity_per_cm": 2870, "harmonic_with_D_per_cm": 2154, "normal_intensity_km_per_mol": {"r²SCAN+rVV10": 2.7, "rev-vdW-DF2": 2.0, "PBEsol": 1.7}, "in_plane_intensity_km_per_mol": {"PBEsol": 25}, "bond_Å": {"r²SCAN+rVV10": 1.095, "rev-vdW-DF2": 1.104, "PBEsol": 1.105}, "force_constant_eV_per_Å2": 29.8}, {"assignment": "antisymmetric deformation of CH₃ on Si", "at": "C155 C159 C163", "modes": 6, "harmonic_per_cm": {"r²SCAN+rVV10": 1484, "rev-vdW-DF2": 1443, "PBEsol": 1418}, "range_per_cm": [1448, 1489], "harmonic_with_D_per_cm": 1071, "normal_intensity_km_per_mol": {"r²SCAN+rVV10": 9.4, "rev-vdW-DF2": 8.7, "PBEsol": 11}, "in_plane_intensity_km_per_mol": {"PBEsol": 3.9}}, {"assignment": "umbrella of CH₃ on Si", "at": "C155 C159 C163", "modes": 3, "harmonic_per_cm": {"r²SCAN+rVV10": 1246, "rev-vdW-DF2": 1217, "PBEsol": 1187}, "range_per_cm": [1237, 1257], "by_field_per_cm": {"normal": 1255, "in_plane": 1242}, "harmonic_with_D_per_cm": 992, "normal_intensity_km_per_mol": {"r²SCAN+rVV10": 31, "rev-vdW-DF2": 28, "PBEsol": 34}, "in_plane_intensity_km_per_mol": {"PBEsol": 100}}, {"assignment": "bend of OH on two Al", "at": "O128 O132", "modes": 2, "harmonic_per_cm": {"r²SCAN+rVV10": 961, "rev-vdW-DF2": 958, "PBEsol": 950}, "range_per_cm": [949, 967]}, {"assignment": "Si–O stretch of O on two Al and Si", "at": "O114", "share_percent": 34, "mixed_with": "bend of OH on two Al (26%); skeletal bend at Si on three C and O (20%)", "modes": 1, "harmonic_per_cm": {"r²SCAN+rVV10": 936, "rev-vdW-DF2": 905, "PBEsol": 902}, "bond_Å": {"r²SCAN+rVV10": 1.65, "rev-vdW-DF2": 1.666, "PBEsol": 1.662}, "force_constant_eV_per_Å2": 22.7}, {"assignment": "bend of OH on two Al", "at": "O113 O121 O122 O124 O128 O132", "share_percent": 67, "mixed_with": "rock of CH₃ on Si (17%)", "modes": 6, "harmonic_per_cm": {"r²SCAN+rVV10": 870, "rev-vdW-DF2": 849, "PBEsol": 841}, "range_per_cm": [822, 912], "by_field_per_cm": {"normal": 887, "in_plane": 869}, "harmonic_with_D_per_cm": 684}, {"assignment": "rock of CH₃ on Si", "at": "C155 C159 C163", "share_percent": 51, "mixed_with": "bend of OH on two Al (27%)", "modes": 3, "harmonic_per_cm": {"r²SCAN+rVV10": 839, "rev-vdW-DF2": 819, "PBEsol": 809}, "range_per_cm": [807, 852], "harmonic_with_D_per_cm": 714}, {"assignment": "rock of CH₃ on Si", "at": "C155 C159 C163", "share_percent": 57, "modes": 2, "harmonic_per_cm": {"r²SCAN+rVV10": 761, "rev-vdW-DF2": 743, "PBEsol": 728}, "range_per_cm": [758, 762]}, {"assignment": "antisymmetric Si–C stretch of CH₃ on Si", "at": "C155 C159 C163", "share_percent": 42, "mixed_with": "Al–O stretch of OH on two Al (21%); rock of CH₃ on Si (16%)", "modes": 2, "harmonic_per_cm": {"r²SCAN+rVV10": 666, "rev-vdW-DF2": 648, "PBEsol": 644}, "range_per_cm": [660, 667], "by_field_per_cm": {"normal": 661, "in_plane": 666}, "bond_Å": {"r²SCAN+rVV10": 1.881, "rev-vdW-DF2": 1.893, "PBEsol": 1.886}, "force_constant_eV_per_Å2": 13.8}, {"assignment": "rock of CH₃ on Si", "at": "C155 C159 C163", "share_percent": 48, "mixed_with": "antisymmetric Si–C stretch of CH₃ on Si (25%)", "modes": 2, "harmonic_per_cm": {"r²SCAN+rVV10": 659, "rev-vdW-DF2": 645, "PBEsol": 636}}, {"assignment": "symmetric Si–C stretch of CH₃ on Si", "at": "C155 C159 C163", "share_percent": 61, "modes": 1, "harmonic_per_cm": {"r²SCAN+rVV10": 639, "rev-vdW-DF2": 618, "PBEsol": 622}, "bond_Å": {"r²SCAN+rVV10": 1.882, "rev-vdW-DF2": 1.894, "PBEsol": 1.887}, "force_constant_eV_per_Å2": 13.7}], "strongest_left_out_for_their_coupling": ["Al–O stretch of OH on two Al", "bend of OH on two Al", "symmetric Al–O stretch of OH on two Al", "skeletal bend at Al on six O", "torsion of CH₃ on Si", "skeletal bend at OH on two Al"], "agreement": "rev-vdW-DF2's wavenumbers lie a mean 2.8% below r²SCAN+rVV10's, and it agrees on the order of 24 of 24 pairs of bands 20 to 200 cm⁻¹ apart. PBEsol's wavenumbers lie a mean 3.5% below r²SCAN+rVV10's, and it agrees on the order of 24 of 24 pairs of bands 20 to 200 cm⁻¹ apart."}, "after_the_step": {"moving_atoms": "Al₄TiH₆O₇Cl₃", "modes_given": "17 of 63", "bands": [{"assignment": "O–H stretch of OH on two Al", "at": "O122", "modes": 1, "harmonic_per_cm": {"r²SCAN+rVV10": 3837, "rev-vdW-DF2": 3705, "PBEsol": 3738}, "with_anharmonicity_per_cm": 3650, "harmonic_with_D_per_cm": 2794, "bond_Å": {"r²SCAN+rVV10": 0.959, "rev-vdW-DF2": 0.97, "PBEsol": 0.969}, "force_constant_eV_per_Å2": 50.5}, {"assignment": "O–H stretch of hydrogen-bonded OH on two Al", "at": "O124 O132", "modes": 2, "harmonic_per_cm": {"r²SCAN+rVV10": 3734, "rev-vdW-DF2": 3584, "PBEsol": 3530}, "range_per_cm": [3729, 3737], "by_field_per_cm": {"normal": 3729, "in_plane": 3735}, "with_anharmonicity_per_cm": 3529, "harmonic_with_D_per_cm": 2717, "bond_Å": {"r²SCAN+rVV10": 0.963, "rev-vdW-DF2": 0.975, "PBEsol": 0.979}, "force_constant_eV_per_Å2": 47.3, "hydrogen_bond": "2.11 Å from H to Cl or O"}, {"assignment": "O–H stretch of weakly hydrogen-bonded OH on two Al", "at": "O113", "modes": 1, "harmonic_per_cm": {"r²SCAN+rVV10": 3684, "rev-vdW-DF2": 3521, "PBEsol": 3437}, "with_anharmonicity_per_cm": 3485, "harmonic_with_D_per_cm": 2681, "bond_Å": {"r²SCAN+rVV10": 0.968, "rev-vdW-DF2": 0.981, "PBEsol": 0.986}, "force_constant_eV_per_Å2": 46.2, "hydrogen_bond": "2.39 Å from H to Cl"}, {"assignment": "O–H stretch of hydrogen-bonded OH on two Al and Ti", "at": "O121", "modes": 1, "harmonic_per_cm": {"r²SCAN+rVV10": 3511, "rev-vdW-DF2": 3329, "PBEsol": 3229}, "with_anharmonicity_per_cm": 3283, "harmonic_with_D_per_cm": 2558, "bond_Å": {"r²SCAN+rVV10": 0.975, "rev-vdW-DF2": 0.989, "PBEsol": 0.996}, "force_constant_eV_per_Å2": 42.1, "hydrogen_bond": "1.90 Å from H to O"}, {"assignment": "O–H stretch of hydrogen-bonded OH on two Al and Ti", "at": "O128", "modes": 1, "harmonic_per_cm": {"r²SCAN+rVV10": 3427, "rev-vdW-DF2": 3260, "PBEsol": 3220}, "with_anharmonicity_per_cm": 3204, "harmonic_with_D_per_cm": 2495, "bond_Å": {"r²SCAN+rVV10": 0.983, "rev-vdW-DF2": 0.996, "PBEsol": 1.0}, "force_constant_eV_per_Å2": 39.9, "hydrogen_bond": "2.04 Å from H to O"}, {"assignment": "bend of OH on two Al and Ti", "at": "O121", "share_percent": 64, "mixed_with": "bend of OH on two Al (33%)", "modes": 1, "harmonic_per_cm": {"r²SCAN+rVV10": 1140, "rev-vdW-DF2": 1130, "PBEsol": 1148}, "harmonic_with_D_per_cm": 838}, {"assignment": "bend of OH on two Al and Ti", "at": "O128", "modes": 1, "harmonic_per_cm": {"r²SCAN+rVV10": 1097, "rev-vdW-DF2": 1084, "PBEsol": 1077}, "harmonic_with_D_per_cm": 818}, {"assignment": "bend of OH on two Al", "at": "O113", "modes": 1, "harmonic_per_cm": {"r²SCAN+rVV10": 952, "rev-vdW-DF2": 935, "PBEsol": 947}, "harmonic_with_D_per_cm": 731}, {"assignment": "bend of OH on two Al and Ti", "at": "O121", "share_percent": 54, "mixed_with": "bend of OH on two Al (40%)", "modes": 1, "harmonic_per_cm": {"r²SCAN+rVV10": 928, "rev-vdW-DF2": 937, "PBEsol": 970}}, {"assignment": "bend of OH on two Al and Ti", "at": "O128", "share_percent": 60, "mixed_with": "bend of OH on two Al (27%)", "modes": 1, "harmonic_per_cm": {"r²SCAN+rVV10": 872, "rev-vdW-DF2": 854, "PBEsol": 848}, "normal_intensity_km_per_mol": {"r²SCAN+rVV10": 0.2, "rev-vdW-DF2": 8.1, "PBEsol": 20}}, {"assignment": "bend of OH on two Al", "at": "O124", "share_percent": 57, "mixed_with": "bend of OH on two Al and Ti (28%)", "coupling_percent": 4, "modes": 1, "harmonic_per_cm": {"r²SCAN+rVV10": 860, "rev-vdW-DF2": 839, "PBEsol": 818}}, {"assignment": "bend of OH on two Al", "at": "O122 O132", "share_percent": 65, "mixed_with": "bend of OH on two Al and Ti (20%)", "coupling_percent": 6, "modes": 2, "harmonic_per_cm": {"r²SCAN+rVV10": 823, "rev-vdW-DF2": 800, "PBEsol": 787}, "range_per_cm": [815, 824], "harmonic_with_D_per_cm": 650}, {"assignment": "Ti–O stretch of O on two Al and Ti", "at": "O114", "share_percent": 55, "mixed_with": "Al–O stretch of O on two Al and Ti (25%)", "modes": 1, "harmonic_per_cm": {"r²SCAN+rVV10": 774, "rev-vdW-DF2": 750, "PBEsol": 752}, "harmonic_with_D_per_cm": 784, "bond_Å": {"r²SCAN+rVV10": 1.819, "rev-vdW-DF2": 1.83, "PBEsol": 1.82}, "force_constant_eV_per_Å2": 15.4}, {"assignment": "Al–O stretch of OH on two Al", "at": "O124", "share_percent": 73, "coupling_percent": 6, "modes": 1, "harmonic_per_cm": {"r²SCAN+rVV10": 693, "rev-vdW-DF2": 685, "PBEsol": 687}, "bond_Å": {"r²SCAN+rVV10": 1.799, "rev-vdW-DF2": 1.81, "PBEsol": 1.809}, "force_constant_eV_per_Å2": 12.0}, {"assignment": "Al–O stretch of OH on two Al", "at": "O113", "share_percent": 41, "mixed_with": "Al–O stretch of OH on two Al and Ti (36%)", "coupling_percent": 7, "modes": 1, "harmonic_per_cm": {"r²SCAN+rVV10": 635, "rev-vdW-DF2": 621, "PBEsol": 616}, "normal_intensity_km_per_mol": {"r²SCAN+rVV10": 0.4, "rev-vdW-DF2": 8.5, "PBEsol": 14}, "bond_Å": {"r²SCAN+rVV10": 1.836, "rev-vdW-DF2": 1.852, "PBEsol": 1.855}, "force_constant_eV_per_Å2": 9.1}], "strongest_left_out_for_their_coupling": ["Al–O stretch of OH on two Al", "bend of OH on two Al", "Al–O stretch of OH on two Al and Ti", "symmetric Al–O stretch of OH on two Al and Ti", "Al–O stretch of O on two Al and Ti", "skeletal bend at Al on six O"], "agreement": "rev-vdW-DF2's wavenumbers lie a mean 2.6% below r²SCAN+rVV10's, and it agrees on the order of 29 of 30 pairs of bands 20 to 200 cm⁻¹ apart. PBEsol's wavenumbers lie a mean 3.0% below r²SCAN+rVV10's, and it agrees on the order of 29 of 30 pairs of bands 20 to 200 cm⁻¹ apart."}, "difference_spectrum": {"about": "r²SCAN+rVV10's harmonic spectrum of the moving groups alone, after the step less before, for a field along the normal, with Gaussian lines 20 cm⁻¹ wide at half height. These are its largest peaks above 1030 cm⁻¹ that come from the bands given, each as the km/mol of one line of the same height. A band that only shifts makes a loss beside a gain, though one of the two can be too low or too weak to be listed. Gases aren't included. Nor are any groups that were held, whose intensities can change by as much or more, as an adsorbate screens or turns them.", "peaks": [{"per_cm": 3889, "mostly": "O–H stretch of weakly hydrogen-bonded OH on two Al"}, {"per_cm": 3861, "mostly": "O–H stretch of hydrogen-bonded OH on two Al"}, {"per_cm": 3834, "mostly": "O–H stretch of OH on two Al"}, {"per_cm": 3800, "mostly": "O–H stretch of OH on two Al"}, {"per_cm": 3729, "mostly": "O–H stretch of hydrogen-bonded OH on two Al"}, {"per_cm": 3684, "mostly": "O–H stretch of weakly hydrogen-bonded OH on two Al"}, {"per_cm": 3427, "mostly": "O–H stretch of hydrogen-bonded OH on two Al and Ti"}, {"per_cm": 3081, "loss": 30, "mostly": "antisymmetric C–H stretch of CH₃ on Si"}, {"per_cm": 1489, "loss": 9.1, "mostly": "antisymmetric deformation of CH₃ on Si"}, {"per_cm": 1257, "loss": 29, "mostly": "umbrella of CH₃ on Si"}, {"per_cm": 1140, "mostly": "bend of OH on two Al and Ti"}, {"per_cm": 1097, "mostly": "bend of OH on two Al and Ti"}]}, "run_times": ["r²SCAN+rVV10 relaxation in VASP, after a rough warm-up in PBEsol, 2 runs (157 to 166 atoms): 758 to 1,766 s each on 32 vCPUs (AMD EPYC).", "r²SCAN+rVV10 force constants and dipole derivatives by finite differences in VASP, after a rough warm-up in PBEsol, 20 runs (157 to 166 atoms): 1,723 to 12,058 s each on 32 vCPUs (AMD EPYC, Intel Xeon).", "rev-vdW-DF2 relaxation in VASP, after a rough warm-up in PBEsol, 2 runs (157 to 166 atoms): 896 to 2,731 s each on 16 vCPUs (AMD EPYC, Intel Xeon).", "rev-vdW-DF2 force constants and dipole derivatives by finite differences in VASP, after a rough warm-up in PBEsol, 16 runs (157 to 166 atoms): 799 to 9,587 s each on 16 vCPUs (AMD EPYC, Intel Xeon).", "PBEsol relaxation in VASP, after a rough warm-up in PBEsol, 2 runs (157 to 166 atoms): 780 to 1,522 s each on 16 vCPUs (AMD EPYC, Intel Xeon).", "PBEsol force constants and dipole derivatives by finite differences in VASP, after a rough warm-up in PBEsol, 16 runs (157 to 166 atoms): 470 to 6,999 s each on 16 vCPUs (AMD EPYC, Intel Xeon).", "PBEsol Born charges by perturbation theory in VASP, after a rough warm-up in PBEsol, 2 runs (157 to 166 atoms): 4,566 to 6,927 s each on 16 vCPUs (AMD EPYC).", "PBEsol forces in two fields along the normal in VASP, after a rough warm-up in PBEsol, 2 runs (157 to 166 atoms): 591 to 600 s each on 16 vCPUs (AMD EPYC)."]}